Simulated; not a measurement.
{"formula": "LiBaPuO5", "space_group": "C2/c", "property": "magnetic ground state among collinear orders", "method": {"name": "r²SCAN", "program": "dft", "known_error": "On compounds of Ce, Yb and the actinides in our tests, it told rightly whether a magnet has a net moment or is an antiferromagnet in 29 of 41, and gave moments to 30 of 43 that have no magnetic order."}, "notes": ["The moments are spins alone, and a site's is that within a sphere whose radius is about 0.4 of its atom's shortest bond.", "A label such as O2 counts that element's sites, in the structure's order.", "The values with spin–orbit coupling rest on a further run, with no atom moved and the spins started along c. All the others leave it out. A small change in an actinide's spin doesn't show that the coupling matters little.", "A partly filled 5f shell has several states in r²SCAN, and a calculation can end in one that is up to 0.1 eV per atom above the lowest, with another gap and another ranking of the magnetic orders.", "The moments on plutonium are the spins alone, without the orbital moment, which opposes the spin and is usually as large or larger. The real moments on plutonium, and their order, may be quite different, or they may vanish.", "r²SCAN puts the filled 5f levels of plutonium too high and the empty ones too low, so the real gap may be much wider than r²SCAN's, as it was by 1.5 to 2 eV in our tests of three dioxides.", "With spin–orbit coupling a gap in r²SCAN is usually too narrow, so it needn't be nearer the real one than the gap without."], "caution": "Some of these results are doubtful; see the notes after them.", "values": {"magnetic_order": "antiferromagnetic", "kind_of_order_is_decided_in_this_method": true, "net_moment_μB_per_formula_unit": 0.0, "site_moments_μB": {"Pu": [1.09, -1.09], "O2": [0.06, -0.06], "O3": [0.06, -0.06]}, "with_spin_orbit": {"sizes_of_spin_moments_μB": {"Pu": 1.0}}, "without_it_on_the_same_k_points": {"sizes_of_spin_moments_μB": {"Pu": 1.09}}, "list_of_orders": [{"order": "spins opposed in all of the Pu–Pu pairs at 4.02 Å and all at 6.01 Å", "energy_meV_per_magnetic_atom": -5.5}, {"order": "the ground state's order (spins opposed in all of the Pu–Pu pairs at 4.02 Å and none at 6.01 Å)", "energy_meV_per_magnetic_atom": -5.5}, {"order": "spins opposed in all of the Pu–Pu pairs at 4.02 Å and half at 6.01 Å", "energy_meV_per_magnetic_atom": -5.4}, {"order": "spins opposed in half of the Pu–Pu pairs at 4.02 Å and all at 6.01 Å", "energy_meV_per_magnetic_atom": -2.7}, {"order": "parallel spins", "energy_meV_per_magnetic_atom": 0}]}, "structure": {"cell": {"a": 7.117, "b": 9.687, "c": 8.037, "beta": 113.37}, "sites": [["Li", "4e", 0, 0.3034, 0.25], ["Ba", "4e", 0, 0.6679, 0.25], ["Pu", "4a", 0, 0, 0], ["O", "4e", 0, 0.9347, 0.25], ["O", "8f", 0.0863, 0.1881, 0.0864], ["O", "8f", 0.2182, 0.444, 0.4141]], "relaxed_in": "r²SCAN", "starting_structure": "a calculated one from the Alexandria database"}, "ground_state": {"method": "r²SCAN", "program": "dft", "energy_above_hull_meV_per_atom": 33}, "notes_on_the_results": {"notes": ["By their coarse meshes of k-points, the list's energies can be several meV off.", "Spins are opposed in all of the Pu–Pu pairs at 4.02 Å. The spins form alternating (001) layers, 3.7 Å apart. The pairs that O bridges at over 140° are Pu–O–Pu at 4.02 Å (145°), all opposed.", "This is the lowest state found from nine collinear starts. The list's distances and energies, per Pu, are from rougher runs with fewer k-points, on the structure relaxed from parallel spins. With the full k-points, and relaxed only where that promised a gain, this state lies 5.5 meV per Pu below parallel spins. Relaxing this order promised next to no gain, so its structure is the one to which the parallel start relaxed. The list leaves out further states, from −2.6 up."]}}